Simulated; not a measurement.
{"formula": "Cu3GeO4", "space_group": "Pmn2_1", "property": "dielectric response", "method": {"name": "PBEsol+U (U = 7 eV on Cu) perturbation theory, at 0 K, in its magnetic order", "program": "dft", "known_error": "In our tests of PBEsol on magnetic insulators, nearly all with a U, the electronic permittivity was typically 17% above the measured one (17 crystals, whose mean errors ran from 5 to 40%), and the static one typically 15% off, mostly too high, and at worst by about 43% (19, many measured at room temperature)."}, "notes": ["HSE06, or a U, can also open a gap in a crystal that is really a metal, and an insulator's response then doesn't apply to it.", "The indices and the reflectance, at normal incidence, hold well below the gap and above the vibrations, and the polarisability is by Clausius and Mossotti's relation. A single permittivity is a mean over directions, and the single index and the reflectance follow from the mean electronic permittivity. The principal indices are listed lowest first, and the birefringence is their spread.", "Tensors have x along a and y in the plane of a and b, and a Born tensor is that of the atom at its site's listed position, with a row for each direction of the field. An element's sites are numbered in the structure's order.", "The listed frequencies are harmonic, at Γ and transverse, with each degenerate set given once. Stability away from Γ wasn't calculated.", "The static permittivity is for a cell that keeps its shape, so it leaves out any part from a piezoelectric strain.", "The remaining notes are on the crystal's structure and ground state.", "r²SCAN binds monovalent Cu in oxides too weakly against divalent Cu and the metal, by about 0.1 eV for each Cu atom in our test against measurement. So it makes Cu₂O unstable against CuO and Cu, though the real one is stable.", "Without a U, r²SCAN can turn an insulating oxide or halide with moments into a metal.", "r²SCAN can give a metal moments that are too large, or that the real one lacks, and can choose the wrong order."], "caution": "Some of these results are doubtful; see the notes after them.", "values": {"static_permittivity": 14.5, "electronic_permittivity": 8.72, "ionic_permittivity": 5.83, "refractive_index": 2.95, "principal_refractive_indices": [2.55, 2.981, 3.283], "birefringence": 0.733, "reflectance_below_the_gap": 0.244, "electronic_polarisability_Å3_per_formula_unit": 16.0, "static_permittivity_tensor": [[17.7, 0, 0], [0, 12.3, 0], [0, 0, 13.6]], "electronic_permittivity_tensor": [[10.8, 0, 0], [0, 8.89, 0], [0, 0, 6.5]], "born_charges_e": [{"site": "Cu1", "mean": 2.26, "tensor": [[3.06, 0, 0], [0, 1.86, -0.01], [0, -0.28, 1.87]]}, {"site": "Cu2", "mean": 1.22, "tensor": [[1.31, -0.4, 0.32], [-0.12, 1.07, 0.17], [-0.07, -0.03, 1.29]]}, {"site": "Ge", "mean": 3.61, "tensor": [[4.2, 0, 0], [0, 3.24, -0.47], [0, 0.3, 3.39]]}, {"site": "O1", "mean": -2.33, "tensor": [[-2.45, 0, 0], [0, -2.38, -0.28], [0, -0.56, -2.15]]}, {"site": "O2", "mean": -1.92, "tensor": [[-1.23, 0, 0], [0, -1.87, 0.33], [0, -0.01, -2.67]]}, {"site": "O3", "mean": -2.03, "tensor": [[-3.1, 0.77, 0.02], [0.6, -1.49, 0.26], [-0.25, -0.03, -1.51]]}], "infrared_active_frequencies_cm-1": [56, 66, 81, 81, 87, 100, 120, 120, 123, 127, 159, 187, 208, 217, 218, 252, 304, 310, 317, 328, 347, 382, 384, 392, 418, 426, 434, 457, 661, 662, 667, 691, 693, 729, 733], "permittivity_that_each_adds": [0.1, 0.01, 0.02, 0.04, 0.28, 0.05, 0.31, 0.09, 0.07, 0.01, 0.07, 0.44, 0.13, 0.26, 0.05, 0.45, 0.06, 0.04, 0.96, 0.05, 0.7, 0.01, 0.0, 0.03, 0.46, 0.19, 0.0, 0.0, 0.5, 0.22, 0.02, 0.0, 0.16, 0.01, 0.04], "other_optical_frequencies_cm-1": [69, 73, 93, 122, 232, 277, 315, 404, 436, 665], "highest_polar_longitudinal_frequency_cm-1": 742}, "structure": {"cell": {"a": 6.423, "b": 5.471, "c": 5.244}, "sites": [["Cu", "2a", 0, 0.2342, 0], ["Cu", "4b", 0.2159, 0.6329, 0.0065], ["Ge", "2a", 0, 0.8781, 0.4553], ["O", "2a", 0, 0.1817, 0.5607], ["O", "2a", 0, 0.8695, 0.113], ["O", "4b", 0.2136, 0.709, 0.5709]], "relaxed_in": "r²SCAN", "starting_structure": "a calculated one from the Alexandria database"}, "ground_state": {"method": "r²SCAN", "program": "dft", "energy_above_hull_meV_per_atom": 117, "magnetic_order": "ferromagnetic", "kind_of_order_is_decided_in_this_method": false}, "notes_on_the_results": {"notes": ["In r²SCAN the gap is under 0.3 eV, so the crystal was relaxed again in PBEsol+U, with a U of 7 eV on Cu. These results are for that crystal, and the structure that is given is the one from which it began. The new cell is 1.0% larger, and its gap on the k-mesh is 0.21 eV.", "The least direct gap is only 0.30 eV in PBEsol+U, whose gaps are usually too narrow, so the electronic permittivity and the figures that grow with it may be too large. In our tests r²SCAN's ε∞ was 7% above measurement in GaAs, but 29% in Cu₂O, whose band edge has d states.", "Of the 5.83 that the ions add to the mean permittivity, 0.96 comes from the vibration at 317 cm⁻¹ (kinetic energy 85% O and 10% Ge), 0.70 from that at 347 cm⁻¹ (74% O and 19% Ge) and 0.50 from that at 661 cm⁻¹ (85% O and 14% Ge). The lowest vibration that adds 0.1 or more is at 56 cm⁻¹ (72% Cu and 18% Ge), and adds 0.10. The polar vibrations' mean frequency, weighted by what each adds and taken over inverse squares, is 183 cm⁻¹.", "The lowest optical vibration's kinetic energy is 72% Cu and 18% Ge, and the highest one's 95% O.", "The crystal has no gap in r²SCAN, and a separate run found one of 0.46 eV in HSE06.", "With so narrow a gap the electronic permittivity can be far off.", "The remaining notes are on the crystal's structure and ground state.", "The magnetic order is undecided, since the lowest states are too close to rank with confidence."]}, "run_times": {"this_property": ["PBEsol+U single point, 6 runs (16 atoms, spin-polarised): from 17 s (36 k-points, light settings) to 2.0 min (256 k-points) on 4 vCPUs (Intel Xeon), summing to 5.2 min.", "PBEsol+U search for the lowest filling of the orbitals, 2 runs (16 atoms, 3×3×3 k-mesh, spin-polarised, light settings): 36 s to 6.7 min each on 4 vCPUs (Intel Xeon).", "PBEsol+U relaxation (16 atoms, 200 k-points, spin-polarised, 9 steps): 76 s on 16 vCPUs (Intel Xeon).", "PBEsol+U single point with band energies (16 atoms, 200 k-points, bands at 144 k-points, spin-polarised): 54 s on 16 vCPUs (Intel Xeon).", "PBEsol+U single point with band energies, 2 runs (16 atoms, 200 k-points, spin-polarised): 68 s (bands at 14 k-points) and 70 s (bands at 19 k-points) on 4 vCPUs (Intel Xeon).", "PBEsol+U DFPT Γ-point phonons, permittivity and Born charges with their ground state (16 atoms, 200 k-points, 2,352-point k-mesh for the field's response in a reduced basis, spin-polarised): 24 min on 32 vCPUs (Intel Xeon).", "Together these used 14 vCPU-hours."]}}